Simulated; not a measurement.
{"formula": "Sr(BrO3)2·H2O", "space_group": "C2/c", "property": "spin–orbit splittings at the band edges", "method": {"name": "r²SCAN with spin–orbit coupling", "program": "dft", "known_error": "In our tests on 11 semiconductors with no atom heavier than tellurium, r²SCAN's split-off energies were typically 5% under the measured ones (in Carrier and Wei, arXiv:cond-mat/0403409), while its gaps are usually too narrow, and its spin splittings have had only one test against measurement (Sakano et al., arXiv:1205.3005)."}, "notes": ["The bands, and so the gap, were made self-consistent with spin–orbit coupling, with no atom moved.", "The crystal has an inversion, which with time reversal keeps every level twofold, so no band's spins are split.", "Coordinates of k are in the reciprocal axes of the conventional cell.", "The remaining notes are on the crystal's structure and ground state.", "The gap in r²SCAN is typically 20 to 30% too narrow, by our tests."], "structure": {"cell": {"a": 12.748, "b": 7.612, "c": 8.877, "beta": 132.76}, "sites": [["Sr", "4e", 0, 0.1512, 0.25], ["H", "8f", 0.0331, 0.2511, 0.8645], ["Br", "8f", 0.1931, 0.4748, 0.6978], ["O", "4e", 0, 0.8224, 0.25], ["O", "8f", 0.0953, 0.3407, 0.1051], ["O", "8f", 0.1415, 0.0456, 0.6217], ["O", "8f", 0.1893, 0.4121, 0.5143]], "relaxed_in": "r²SCAN", "starting_structure": "a calculated one from the Materials Project"}, "values": {"r²SCAN_gap_without_the_coupling_eV": 4.74, "r²SCAN_gap_with_the_coupling_eV": 4.72, "valence_top_at": "near k = (0, 0.62, 0)", "conduction_bottom_at": "zone-boundary point k = (0.5, 0.5, 0)", "valence_spin_splitting_meV": 0, "valence_spin_splitting_coefficient_α_eV_Å": 0, "conduction_spin_splitting_meV": 0, "conduction_spin_splitting_coefficient_α_eV_Å": 0}, "ground_state": {"method": "r²SCAN", "program": "dft", "energy_above_hull_meV_per_atom": 89, "magnetic_order": "none"}, "notes_on_the_results": {"notes": ["Without the coupling, neither edge is a threefold level that lies clear of the other bands, so no split-off energy is given."]}, "run_times": {"this_property": ["r²SCAN+SOC single point with band energies (24 atoms, 3×3×3 k-mesh, with a search for the band edges over many further k-points): 17 s on 16 vCPUs (AMD EPYC)."]}}